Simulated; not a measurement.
{"formula": "FrNp2F8", "space_group": "C2/m", "property": "magnetic ground state among collinear orders", "method": {"name": "r²SCAN", "program": "dft", "known_error": "On compounds of Ce, Yb and the actinides in our tests, it told rightly whether a magnet has a net moment or is an antiferromagnet in 29 of 41, and gave moments to 30 of 43 that have no magnetic order."}, "notes": ["The moments are spins alone, and a site's is that within a sphere whose radius is about 0.4 of its atom's shortest bond.", "The values with spin–orbit coupling rest on a further run, with no atom moved and the spins started along c. All the others leave it out. A small change in an actinide's spin doesn't show that the coupling matters little.", "The polarisation is averaged over about 0.1 eV.", "Nearly all the compounds of Fr from which the hull is built are copies of like elements' compounds, so a missing competing phase is likelier than usual.", "A partly filled 5f shell has several states in r²SCAN, and a calculation can end in one that is up to 0.1 eV per atom above the lowest, with another gap and another ranking of the magnetic orders.", "The moments on neptunium are the spins alone, without the orbital moment, which opposes the spin and is usually as large or larger. The real moments on neptunium, and their order, may be quite different, or they may vanish.", "r²SCAN can give a metal moments that are too large, or that the real one lacks, and can choose the wrong order."], "caution": "Some of these results are doubtful; see the notes after them.", "values": {"magnetic_order": "ferromagnetic", "kind_of_order_is_decided_in_this_method": false, "net_moment_μB_per_formula_unit": 7.0, "magnetisation_T": 0.44, "site_moments_μB": {"Np": 3.08}, "spin_polarisation_at_fermi_level_percent": 100, "whole_band_gap_of_the_insulating_spin_eV": 6.19, "with_spin_orbit": {"sizes_of_spin_moments_μB": {"Np": 2.95}, "net_spin_moment_μB_per_formula_unit": 6.74}, "without_it_on_the_same_k_points": {"sizes_of_spin_moments_μB": {"Np": 3.08}, "net_spin_moment_μB_per_formula_unit": 7.0}, "list_of_orders_from_another_structure_or_filling": [{"order": "spins opposed in none of the Np–Np pairs at 3.97 Å, half at 4.02 Å and none at 4.55 Å", "energy_meV_per_magnetic_atom": -24}, {"order": "spins opposed in none of the Np–Np pairs at 3.97 Å, half at 4.02 Å and all at 4.55 Å", "energy_meV_per_magnetic_atom": -22}, {"order": "spins opposed in all of the Np–Np pairs at 3.97 Å, half at 4.02 Å and none at 4.55 Å", "energy_meV_per_magnetic_atom": -20}, {"order": "spins opposed in all of the Np–Np pairs at 3.97 Å, half at 4.02 Å and all at 4.55 Å", "energy_meV_per_magnetic_atom": -18.6}, {"order": "parallel spins", "energy_meV_per_magnetic_atom": 0}]}, "structure": {"cell": {"a": 7.269, "b": 11.358, "c": 4.549, "beta": 97.29}, "sites": [["Fr", "2a", 0, 0, 0], ["Np", "4h", 0, 0.3252, 0.5], ["F", "4g", 0, 0.2802, 0], ["F", "4i", 0.4095, 0, 0.251], ["F", "8j", 0.189, 0.1528, 0.5625]], "relaxed_in": "r²SCAN", "starting_structure": "a guess, made by putting other elements into another crystal's structure, with its cell estimated from like compounds, by learned potentials and a fit to DFT's volumes"}, "ground_state": {"method": "r²SCAN", "program": "dft", "energy_above_hull_meV_per_atom": 2}, "notes_on_the_results": {"notes": ["By their coarse meshes of k-points, the list's energies can be several meV off.", "The magnetic order is undecided, since the lowest states are too close to rank with confidence. One of them has opposed spins and no net moment, and the values are for another. The pairs that F bridges at over 140° are Np–F–Np at 4.55 Å (155°).", "This is the lowest state found from 12 collinear starts. The list's distances and energies, per Np, are from rougher runs with fewer k-points, on the structure to which parallel spins first relaxed. With the two compared states relaxed and with the full k-points, the best other state lies 1.7 meV per Np higher. The list leaves out further states, from +1.6 up.", "Parallel spins gain 30 meV per Np by a distortion that changes the crystal's symmetry, to which an opposed order led, and the comparison allows for that. Much of that gain may come from another filling of the f orbitals, and not from the atoms' moves.", "A distortion to a lower symmetry strains the crystal by up to 0.3% and shifts atoms by up to 0.03 Å, which is averaged out in the structure that is given.", "The list is from before parallel spins gained 30 meV per Np, so its differences hold much of that gain, and aren't couplings of the spins.", "The ground state's Fermi level lies about 0.1 eV above a gap of about 0.5 eV, with 1 electron between them for every 11 atoms, and about 0.1 eV below a gap of about 1.1 eV, with 1 hole between them for every 11 atoms. It is a half-metal, with its gap in the minority spin. r²SCAN puts the filled 5f levels of neptunium too high and the empty ones too low, which can close a gap, and then makes its magnetic order and spin polarisation unreliable. Such salts are usually insulators, so the real crystal may well have a gap."]}}